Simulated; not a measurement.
{"formula": "Ta3SeBr4Cl3", "space_group": "P3m1", "property": "relaxed structure and formation energy", "method": {"name": "r²SCAN+rVV10", "program": "dft", "known_error": "On layered crystals in our tests, it missed measured formation enthalpies by 0.08 eV per atom and volumes by 1.9% on average. Its competing phases and elements may have used any of our builds. Put on one zero, their energies agreed within 0.13 meV per atom in nine of ten, but about one magnetic run in fifty ended in another state."}, "notes": ["A learned potential took the relaxation's first steps, and DFT finished it. No distortion of lower symmetry was looked for, except any that an order of spins or orbitals brings, so the crystal may be unstable against one.", "The values with spin–orbit coupling rest on a further run, with no atom moved. All the others leave it out.", "The hull is built from a list of measured and predicted phases of these elements, in the same method. Most of those were relaxed by a learned potential and then loosely by DFT, which in a few left the potential's cell as it was.", "In our tests the cohesive energies of 22 transition metals missed by 0.4 eV per atom on average, and a compound carries its elements' errors in proportion.", "A label such as Br1 counts that element's sites, in the structure's order.", "The formation energy is relative to bcc Ta, trigonal Se, solid Br₂ and Cl₂ molecules.", "Our list of phases has no other structure of this formula, so none was compared."], "caution": "Some of these results are doubtful; see the notes after them.", "structure": {"cell": {"a": 7.012, "c": 6.322}, "sites": [["Ta", "3d", 0.1346, 0.8654, 0], ["Se", "1a", 0, 0, 0.3021], ["Br", "1b", "1/3", "2/3", 0.7701], ["Br", "3d", 0.502, 0.498, 0.225], ["Cl", "3d", 0.8349, 0.1651, 0.754]], "relaxed_in": "r²SCAN+rVV10", "before_relaxation": {"source": "a calculated one, made by putting other elements into a structure from the Materials Project or the Crystallography Open Database and relaxing it with the learned potential PET-OMat", "space_group": "P3m1", "cell": {"a": 7.118, "c": 6.947}, "sites": [["Ta", "3d", 0.1345, 0.8655, 0], ["Se", "1a", 0, 0, 0.2762], ["Br", "1b", "1/3", "2/3", 0.7919], ["Br", "3d", 0.5012, 0.4988, 0.2023], ["Cl", "3d", 0.8388, 0.1612, 0.7723]]}}, "values": {"formation_energy_eV_per_atom": -1.261, "energy_above_hull_meV_per_atom": 0, "cohesive_energy_eV_per_atom": 4.68, "band_gap_eV": 1.03, "gap_is_direct": true, "least_direct_gap_eV": 1.03, "density_g_per_cm3": 6.46, "volume_Å3_per_atom": 24.47, "magnetic_order": "none", "formation_energy_with_spin_orbit_eV_per_atom": -1.255, "band_gap_with_spin_orbit_eV": 1.04, "least_direct_gap_with_spin_orbit_eV": 1.04, "dimensions_of_bonding": 2, "is_polar": true, "nearest_neighbours_Å": {"Ta–Cl": 2.42, "Ta–Se": 2.51, "Ta–Br": 2.66}, "neighbours": {"Ta": "2 Cl at 2.42 Å, 1 Se at 2.51 Å, 3 Br (2 at 2.66 and 1 at 2.82 Å) and 2 Ta at 2.83 Å [TaCl₂SeBr₃ octahedron, angles 80 to 109°]", "Se": "3 Ta at 2.51 Å", "Br1": "3 Ta at 2.82 Å", "Br2": "2 Ta at 2.66 Å (103° apart)", "Cl": "2 Ta at 2.42 Å (72° apart)"}, "lowest_mixture_of_other_formulas": [{"formula": "Ta3SeBr7", "space_group": "Cm", "share_of_atoms": 0.571, "formation_energy_eV_per_atom": -1.052, "structure_is_by_analogy": true}, {"formula": "Ta3SeCl7", "space_group": "P6_3mc", "share_of_atoms": 0.429, "formation_energy_eV_per_atom": -1.525, "structure_is_by_analogy": true}], "energy_above_that_mixture_meV_per_atom": -7}, "notes_on_the_results": {"notes": ["Through its 1 Se, 3 Br and 2 Cl, Ta shares edges with 4 Ta.", "The strongest bonds, judged by their lengths, form layers, and the shortest contact between those is Se–Cl at 3.49 Å.", "No lower state came from starting with parallel or opposed spins.", "The band gap is direct, at M.", "At its size, the gap in r²SCAN+rVV10 is typically 20 to 40% too narrow, by our tests, and can be under half the real one."]}, "run_times": {"relaxation_and_ground_state": ["The learned potential PET-MAD, first guess at the structure, which DFT may not use (11 atoms): 14 s on 4 vCPUs (AMD EPYC).", "r²SCAN+rVV10 single point, 4 runs (11 atoms): from 13 s (36 k-points) to 41 s (48 k-points, spin-polarised) on 4 vCPUs (Intel Xeon), summing to 92 s.", "r²SCAN+rVV10 relaxation, 3 runs (11 atoms): from 9 s (162 k-points, 2 steps) to 56 s (80 k-points, 2 steps) on 16 vCPUs (Intel Xeon), summing to 85 s.", "r²SCAN+rVV10 single point with band energies (11 atoms, 48 k-points, bands at 55 k-points): 11 s on 16 vCPUs (Intel Xeon).", "r²SCAN+rVV10 single point with band energies, 2 runs (11 atoms, 48 k-points): 20 s (bands at 19 k-points) and 35 s (bands at 31 k-points) on 4 vCPUs (Intel Xeon).", "r²SCAN+rVV10+SOC single point with band energies (11 atoms, 36 k-points, bands at 9 k-points): 11 s on 16 vCPUs (Intel Xeon).", "Together these used 39 vCPU-minutes."]}}